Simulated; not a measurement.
{"formula": "Cs2BaCdI6", "space_group": "Fm-3m", "property": "effective masses", "method": {"name": "r²SCAN+rVV10 without spin–orbit coupling or phonons, as the bare bands' conductivity masses, averaged over each edge's carriers at 300 K", "program": "The DFT code and BoltzTraP2 26.3.1", "known_error": "In our tests against HSE06 with spin–orbit coupling, r²SCAN's mean masses were 8% off for the electrons of 12 semiconductors and 13% off for the holes of nine, which were mostly too light."}, "notes": ["The distance to the next band is the least at one k-point, among the states within 0.1 eV of the edge.", "Spin–orbit coupling on its heavy atoms can change the masses markedly.", "Spin–orbit coupling splits a degenerate valence top, and in our tests on nine cubic crystals made the holes' density-of-states mass 1.8 times lighter.", "The remaining notes are on the crystal's structure and ground state.", "The gap of a halide in r²SCAN+rVV10 is typically 25 to 35% too narrow, by our tests.", "With spin–orbit coupling a gap in r²SCAN+rVV10 is usually too narrow, so it needn't be nearer the real one than the gap without."], "structure": {"cell": {"a": 12.518}, "sites": [["Cs", "8c", 0.25, 0.25, 0.25], ["Ba", "4a", 0, 0, 0], ["Cd", "4b", 0.5, 0.5, 0.5], ["I", "24e", 0.2644, 0, 0]], "relaxed_in": "r²SCAN+rVV10", "starting_structure": "a calculated one from the Alexandria database"}, "values": {"electron_mass_mₑ": 0.37, "electron_density_of_states_mass_mₑ": 0.36, "effective_density_of_conduction_states_at_300_K_per_cm3": 5.3e+18, "conduction_bottom_at": "Γ", "distance_to_the_next_conduction_band_eV": 1.32, "hole_mass_mₑ": 1.5, "hole_density_of_states_mass_mₑ": 6.0, "effective_density_of_valence_states_at_300_K_per_cm3": 3.7e+20, "valence_top_at": "Γ", "distance_to_the_next_valence_band_eV": 0.0}, "ground_state": {"method": "r²SCAN+rVV10", "program": "dft", "energy_above_hull_meV_per_atom": 86, "magnetic_order": "none"}, "notes_on_the_results": {"notes": ["Three bands meet at the valence top, to within 5 meV."]}, "run_times": {"this_property": ["r²SCAN+rVV10 single point with band energies, 2 runs (10 atoms, 3×3×3 k-mesh): 6 s (bands at 1 k-point) and 8 s (bands at 10 k-points) on 4 vCPUs (AMD EPYC).", "r²SCAN+rVV10 single point with band energies, 5 runs (10 atoms, 3×3×3 k-mesh): from 6 s (bands at 49 k-points) to 15 s (bands at 320 k-points) on 16 vCPUs (AMD EPYC), summing to 51 s.", "BoltzTraP2, band interpolation and Boltzmann transport (10 atoms, 7 bands, 268 irreducible k-points): 6 s on 4 vCPUs (AMD EPYC).", "Together these used 15 vCPU-minutes."]}}